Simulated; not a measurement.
{"series": "Mo on B's site in different crystals, at a charge of −1, as a scatterer of heat", "what_changes": "the host, in order of its own conductivity", "about": "These values are gathered from the members' own records, and the series may have further members that aren't given here. A pair of members is compared in the methods that have both. The methods disagree on it if two put it in opposite orders, each by more than any stated margin, and it's otherwise too close to tell if one is within that margin. Signs are counted likewise. A percentage is null where the mean size is within the margin. Agreement between methods doesn't show that they're right.", "quantities": [{"quantity": "the thermal resistivity that 1e20 defects per cm³ add at 300 K, in m K/kW", "methods_and_checks": ["Each value is from VASP's force constants in that method, our T-matrix for one defect, and phono3py's Boltzmann equation, with our own sum over the three lowest branches. HSE06 and PBEsol take part of their force constants from r²SCAN, so the three aren't independent. Scattering by free carriers is left out, and for dopants that give them the measured added resistivity is typically four times r²SCAN's. For other impurities r²SCAN's is typically off by a factor of 1.6, either way. Both missed our pass mark of 1.5. Defects nearly always lower the conductivity, so the tally of signs says little here."], "members": [{"member": "BP", "r²SCAN": 5.44, "HSE06": 5.18, "PBEsol": 5.49}, {"member": "BAs", "r²SCAN": 7.5, "HSE06": 7.33, "PBEsol": 7.44}], "agreement": {"all methods": {"on_each_member's_sign": {"agree": 2, "disagree": 0}, "on_each_pair's_order": {"agree": 1, "disagree": 0}}, "HSE06 against r²SCAN": {"on_each_member's_sign": {"agree": 2, "disagree": 0}, "on_each_pair's_order": {"agree": 1, "disagree": 0}, "mean_difference": -0.215, "mean_absolute_difference_as_percent_of_the_mean_size": 3.3, "mean_absolute_difference_in_changes_between_members_as_percent_of_their_mean_size": 4.4}, "PBEsol against r²SCAN": {"on_each_member's_sign": {"agree": 2, "disagree": 0}, "on_each_pair's_order": {"agree": 1, "disagree": 0}, "mean_difference": -0.005, "mean_absolute_difference_as_percent_of_the_mean_size": 0.9, "mean_absolute_difference_in_changes_between_members_as_percent_of_their_mean_size": 5.3}}}, {"quantity": "the fall in the conductivity, as a mean over directions, at 300 K with 1e20 defects per cm³, in per cent", "methods_and_checks": ["Each value is from VASP's force constants in that method, our T-matrix for one defect, and phono3py's Boltzmann equation, with our own sum over the three lowest branches. HSE06 and PBEsol take part of their force constants from r²SCAN, so the three aren't independent. Scattering by free carriers is left out, and for dopants that give them the measured added resistivity is typically four times r²SCAN's. For other impurities r²SCAN's is typically off by a factor of 1.6, either way. Both missed our pass mark of 1.5. Defects nearly always lower the conductivity, so the tally of signs says little here."], "members": [{"member": "BP", "r²SCAN": 71.1, "HSE06": 72.7, "PBEsol": 72.3}, {"member": "BAs", "r²SCAN": 91.6, "HSE06": 92.2, "PBEsol": 90.3}], "agreement": {"margin": 1.0, "all methods": {"on_each_member's_sign": {"agree": 2, "disagree": 0}, "on_each_pair's_order": {"agree": 1, "disagree": 0}}, "HSE06 against r²SCAN": {"on_each_member's_sign": {"agree": 2, "disagree": 0}, "on_each_pair's_order": {"agree": 1, "disagree": 0}, "mean_difference": 1.1, "mean_absolute_difference_as_percent_of_the_mean_size": 1.4, "mean_absolute_difference_in_changes_between_members_as_percent_of_their_mean_size": 4.9}, "PBEsol against r²SCAN": {"on_each_member's_sign": {"agree": 2, "disagree": 0}, "on_each_pair's_order": {"agree": 1, "disagree": 0}, "mean_difference": -0.05, "mean_absolute_difference_as_percent_of_the_mean_size": 1.5, "mean_absolute_difference_in_changes_between_members_as_percent_of_their_mean_size": 12.2}}}, {"quantity": "the guest's mean stiffness against being moved alone, as a change in per cent from that of the atom that it replaces", "methods_and_checks": ["Each value is from VASP's force constants in that method, our T-matrix for one defect, and phono3py's Boltzmann equation, with our own sum over the three lowest branches. HSE06 and PBEsol take part of their force constants from r²SCAN, so the three aren't independent. Scattering by free carriers is left out, and for dopants that give them the measured added resistivity is typically four times r²SCAN's. For other impurities r²SCAN's is typically off by a factor of 1.6, either way. Both missed our pass mark of 1.5."], "members": [{"member": "BP", "r²SCAN": 49.0, "HSE06": 41.0, "PBEsol": 42.0}, {"member": "BAs", "r²SCAN": 61.0, "HSE06": 52.0, "PBEsol": 54.0}], "agreement": {"margin": 2.0, "all methods": {"on_each_member's_sign": {"agree": 2, "disagree": 0}, "on_each_pair's_order": {"agree": 1, "disagree": 0}}, "HSE06 against r²SCAN": {"on_each_member's_sign": {"agree": 2, "disagree": 0}, "on_each_pair's_order": {"agree": 1, "disagree": 0}, "mean_difference": -8.5, "mean_absolute_difference_as_percent_of_the_mean_size": 15.5, "mean_absolute_difference_in_changes_between_members_as_percent_of_their_mean_size": 8.3}, "PBEsol against r²SCAN": {"on_each_member's_sign": {"agree": 2, "disagree": 0}, "on_each_pair's_order": {"agree": 1, "disagree": 0}, "mean_difference": -7.0, "mean_absolute_difference_as_percent_of_the_mean_size": 12.7, "mean_absolute_difference_in_changes_between_members_as_percent_of_their_mean_size": 0.0}}}]}